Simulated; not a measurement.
{"material": "amorphous Nb₀.₇Ga₀.₃O₂.₂ on 4H-SiC", "family": "amorphous insulators on GaN and silicon carbide", "design": {"channel": "4H-SiC", "host": "Nb", "guest": "Ga", "share": 0.3, "nitrogen": 0}, "what": "one periodic stack of amorphous Nb₀.₇Ga₀.₃O₂.₂ and 4H-SiC(0001), with two interfaces", "formula": "Ga9Nb21C120H24O78Si120", "method": "Quenched from the melt with the learned potential PET-MAD, and partly relaxed in r²SCAN with the channel's inner planes held. The barriers use this stack's line-up, HSE06 edges for the channel, and dielectric-dependent PBE0 edges for the vibrating glass. The channel is two mirrored halves, whose backs are capped with hydrogen and face each other across a gap.", "check_against_measurements": {"summary": "Barriers for holes were compared with 18 photoemission values from three groups, mostly of simple oxides on GaN. A change of insulator within one group's values was 0.63 eV off, against 1.03 eV for predicting no change, but among the metal oxides alone it was hardly better than predicting no change. Barriers for electrons failed the same check (1.6 eV off, no better than no change), and oxynitrides, the interface's own dipole and the other properties are unchecked.", "properties": {"barrier for holes": {"bar": "missed, with an error in a change of 0.63 eV, where 0.5 was allowed and predicting no change gives 1.03", "least_change_taken_as_resolved": "0.65 eV"}}, "failed": {"barrier for electrons": "an error in a change of 1.63 eV, against a bar of 0.50 and 1.60 for predicting no change"}}, "known_limit": "Against 12 measured cases on GaN and SiC, ten of this method's conduction edges were within about 0.8 eV, as often high as low. MgO's was about 3 eV too low, and that of an oxide of Al and Ti 1.5 eV too high. So a change in the barrier for electrons between insulators was no better than predicting none.", "caveats": ["By our own rule, a cell is partly crystallised if its cations' strongest Bragg peak is over half a perfect crystal's. Glassy ones have 0.15 to 0.4 of it, and some lie between.", "The hybrid's gaps of these glasses can miss those of real films by about 2 eV either way. Silica's is 9.9 eV against a measured 8.9 (Afanas'ev and Stesmans, 2000), and MgO's barriers on GaN are 2.3 eV for holes and 0.1 for electrons, against a measured 1.2 and 2.8 (Supardan and colleagues, 2019)."], "quench_ps": 14.1, "partly_crystallised": false, "strongest_bragg_peak_of_the_cations": 0.31, "barriers_ev": {"electrons": -0.327, "holes": 2.859}, "r2scan_gap_at_one_k_point_ev": 1.774, "largest_force_left_ev_angstrom": 0.235, "structure_from_learned_potential": {"lattice_angstrom": [[9.228, 5.328, 0.0], [-9.228, 5.328, 0.0], [0.0, 0.0, 46.197]], "sites_fractional": [["Si", 0.0001, 0.501, 0.5936], ["Si", 0.17, 0.8366, 0.5934], ["Si", 0.0031, 0.0018, 0.5938], ["Si", 0.1649, 0.3322, 0.5923], ["Si", 0.3301, 0.6617, 0.5933], ["Si", 0.3352, 0.1678, 0.5914], ["Si", 0.4974, 0.498, 0.5931], ["Si", 0.6659, 0.8285, 0.5956], ["Si", 0.4994, 0.0009, 0.5939], ["Si", 0.6651, 0.3363, 0.5925], ["Si", 0.8394, 0.671, 0.5939], ["Si", 0.8318, 0.1689, 0.5949], ["C", 0.1668, 0.6679, 0.58], ["C", 0.3346, 0.0006, 0.579], ["C", 0.1668, 0.1669, 0.579], ["C", 0.3324, 0.4984, 0.5789], ["C", 0.5002, 0.8318, 0.5813], ["C", 0.5003, 0.3347, 0.5788], ["C", 0.6678, 0.6653, 0.5806], ["C", 0.8323, 0.9996, 0.5819], ["C", 0.666, 0.168, 0.58], ["C", 0.8339, 0.502, 0.5796], ["C", 0.003, 0.8362, 0.5794], ["C", 0.9989, 0.3331, 0.5796], ["Si", 0.1665, 0.6668, 0.539], ["Si", 0.3335, 0.9998, 0.5385], ["Si", 0.1663, 0.1664, 0.5385], ["Si", 0.3331, 0.4997, 0.5385], ["Si", 0.5003, 0.833, 0.5396], ["Si", 0.5003, 0.3338, 0.5383], ["Si", 0.667, 0.6666, 0.5393], ["Si", 0.8328, 0.9998, 0.5398], ["Si", 0.6666, 0.1669, 0.5391], ["Si", 0.8335, 0.5005, 0.5389], ["Si", 0.0005, 0.8339, 0.5388], ["Si", 0.9995, 0.3332, 0.539], ["C", 0.1667, 0.5, 0.5252], ["C", 0.3333, 0.8333, 0.5252], ["C", 0.1667, 1.0, 0.5252], ["C", 0.3333, 0.3333, 0.5252], ["C", 0.5, 0.6667, 0.5252], ["C", 0.5, 0.1667, 0.5252], ["C", 0.6667, 0.5, 0.5252], ["C", 0.8333, 0.8333, 0.5252], ["C", 0.6667, 1.0, 0.5252], ["C", 0.8333, 0.3333, 0.5252], ["C", 0.0, 0.6667, 0.5252], ["C", 0.0, 0.1667, 0.5252], ["Si", 0.1667, 0.5, 0.4842], ["Si", 0.3333, 0.8333, 0.4842], ["Si", 0.1667, 1.0, 0.4842], ["Si", 0.3333, 0.3333, 0.4842], ["Si", 0.5, 0.6667, 0.4842], ["Si", 0.5, 0.1667, 0.4842], ["Si", 0.6667, 0.5, 0.4842], ["Si", 0.8333, 0.8333, 0.4842], ["Si", 0.6667, 1.0, 0.4842], ["Si", 0.8333, 0.3333, 0.4842], ["Si", 0.0, 0.6667, 0.4842], ["Si", 0.0, 0.1667, 0.4842], ["C", 0.1667, 0.6667, 0.4705], ["C", 0.3333, 0.0, 0.4705], ["C", 0.1667, 0.1667, 0.4705], ["C", 0.3333, 0.5, 0.4705], ["C", 0.5, 0.8333, 0.4705], ["C", 0.5, 0.3333, 0.4705], ["C", 0.6667, 0.6667, 0.4705], ["C", 0.8333, 0.0, 0.4705], ["C", 0.6667, 0.1667, 0.4705], ["C", 0.8333, 0.5, 0.4705], ["C", 0.0, 0.8333, 0.4705], ["C", 0.0, 0.3333, 0.4705], ["Si", 0.1667, 0.6667, 0.4297], ["Si", 0.3333, 0.0, 0.4297], ["Si", 0.1667, 0.1667, 0.4297], ["Si", 0.3333, 0.5, 0.4297], ["Si", 0.5, 0.8333, 0.4297], ["Si", 0.5, 0.3333, 0.4297], ["Si", 0.6667, 0.6667, 0.4297], ["Si", 0.8333, 0.0, 0.4297], ["Si", 0.6667, 0.1667, 0.4297], ["Si", 0.8333, 0.5, 0.4297], ["Si", 0.0, 0.8333, 0.4297], ["Si", 0.0, 0.3333, 0.4297], ["C", 1.0, 0.5, 0.4162], ["C", 0.1667, 0.8333, 0.4162], ["C", 0.0, 0.0, 0.4162], ["C", 0.1667, 0.3333, 0.4162], ["C", 0.3333, 0.6667, 0.4162], ["C", 0.3333, 0.1667, 0.4162], ["C", 0.5, 0.5, 0.4162], ["C", 0.6667, 0.8333, 0.4162], ["C", 0.5, 1.0, 0.4162], ["C", 0.6667, 0.3333, 0.4162], ["C", 0.8333, 0.6667, 0.4162], ["C", 0.8333, 0.1667, 0.4162], ["Si", 1.0, 0.5, 0.3752], ["Si", 0.1667, 0.8333, 0.3752], ["Si", 0.0, 0.0, 0.3752], ["Si", 0.1667, 0.3333, 0.3752], ["Si", 0.3333, 0.6667, 0.3752], ["Si", 0.3333, 0.1667, 0.3752], ["Si", 0.5, 0.5, 0.3752], ["Si", 0.6667, 0.8333, 0.3752], ["Si", 0.5, 1.0, 0.3752], ["Si", 0.6667, 0.3333, 0.3752], ["Si", 0.8333, 0.6667, 0.3752], ["Si", 0.8333, 0.1667, 0.3752], ["C", 0.1667, 0.6667, 0.3615], ["C", 0.3333, 0.0, 0.3615], ["C", 0.1667, 0.1667, 0.3615], ["C", 0.3333, 0.5, 0.3615], ["C", 0.5, 0.8333, 0.3615], ["C", 0.5, 0.3333, 0.3615], ["C", 0.6667, 0.6667, 0.3615], ["C", 0.8333, 0.0, 0.3615], ["C", 0.6667, 0.1667, 0.3615], ["C", 0.8333, 0.5, 0.3615], ["C", 0.0, 0.8333, 0.3615], ["C", 0.0, 0.3333, 0.3615], ["H", 0.1667, 0.6667, 0.3384], ["H", 0.3333, 0.0, 0.3384], ["H", 0.1667, 0.1667, 0.3384], ["H", 0.3333, 0.5, 0.3384], ["H", 0.5, 0.8333, 0.3384], ["H", 0.5, 0.3333, 0.3384], ["H", 0.6667, 0.6667, 0.3384], ["H", 0.8333, 0.0, 0.3384], ["H", 0.6667, 0.1667, 0.3384], ["H", 0.8333, 0.5, 0.3384], ["H", 0.0, 0.8333, 0.3384], ["H", 0.0, 0.3333, 0.3384], ["Si", 0.9986, 0.5048, 0.0004], ["Si", 0.1653, 0.8374, 0.9998], ["Si", 0.9991, 0.0043, 0.0003], ["Si", 0.1638, 0.3334, 0.0009], ["Si", 0.328, 0.6658, 0.0005], ["Si", 0.331, 0.1664, 0.9993], ["Si", 0.4979, 0.5025, 0.9998], ["Si", 0.668, 0.8354, 0.0001], ["Si", 0.502, 0.9992, 0.9986], ["Si", 0.6646, 0.3365, 0.9996], ["Si", 0.8306, 0.6712, 0.9995], ["Si", 0.8345, 0.1698, 0.0007], ["C", 0.1643, 0.6704, 0.0137], ["C", 0.3355, 0.0013, 0.0128], ["C", 0.1659, 0.1678, 0.0139], ["C", 0.3302, 0.4999, 0.0139], ["C", 0.4993, 0.833, 0.0131], ["C", 0.4968, 0.3342, 0.013], ["C", 0.6651, 0.6682, 0.0139], ["C", 0.833, 0.0026, 0.0141], ["C", 0.666, 0.1682, 0.0128], ["C", 0.832, 0.504, 0.0132], ["C", 0.9987, 0.8367, 0.0134], ["C", 0.9991, 0.3376, 0.0139], ["Si", 0.1662, 0.6675, 0.0545], ["Si", 0.3341, 0.0003, 0.054], ["Si", 0.1668, 0.1668, 0.0546], ["Si", 0.3329, 0.4998, 0.0545], ["Si", 0.5, 0.8334, 0.0541], ["Si", 0.4992, 0.3333, 0.054], ["Si", 0.6664, 0.6669, 0.0544], ["Si", 0.8333, 0.0002, 0.0547], ["Si", 0.6662, 0.1666, 0.054], ["Si", 0.833, 0.5009, 0.0542], ["Si", 0.9996, 0.8339, 0.0543], ["Si", 0.9999, 0.3342, 0.0547], ["C", 0.1667, 0.5, 0.068], ["C", 0.3333, 0.8333, 0.068], ["C", 0.1667, 1.0, 0.068], ["C", 0.3333, 0.3333, 0.068], ["C", 0.5, 0.6667, 0.068], ["C", 0.5, 0.1667, 0.068], ["C", 0.6667, 0.5, 0.068], ["C", 0.8333, 0.8333, 0.068], ["C", 0.6667, 1.0, 0.068], ["C", 0.8333, 0.3333, 0.068], ["C", 0.0, 0.6667, 0.068], ["C", 0.0, 0.1667, 0.068], ["Si", 0.1667, 0.5, 0.109], ["Si", 0.3333, 0.8333, 0.109], ["Si", 0.1667, 1.0, 0.109], ["Si", 0.3333, 0.3333, 0.109], ["Si", 0.5, 0.6667, 0.109], ["Si", 0.5, 0.1667, 0.109], ["Si", 0.6667, 0.5, 0.109], ["Si", 0.8333, 0.8333, 0.109], ["Si", 0.6667, 1.0, 0.109], ["Si", 0.8333, 0.3333, 0.109], ["Si", 0.0, 0.6667, 0.109], ["Si", 0.0, 0.1667, 0.109], ["C", 0.1667, 0.6667, 0.1227], ["C", 0.3333, 0.0, 0.1227], ["C", 0.1667, 0.1667, 0.1227], ["C", 0.3333, 0.5, 0.1227], ["C", 0.5, 0.8333, 0.1227], ["C", 0.5, 0.3333, 0.1227], ["C", 0.6667, 0.6667, 0.1227], ["C", 0.8333, 0.0, 0.1227], ["C", 0.6667, 0.1667, 0.1227], ["C", 0.8333, 0.5, 0.1227], ["C", 0.0, 0.8333, 0.1227], ["C", 0.0, 0.3333, 0.1227], ["Si", 0.1667, 0.6667, 0.1635], ["Si", 0.3333, 0.0, 0.1635], ["Si", 0.1667, 0.1667, 0.1635], ["Si", 0.3333, 0.5, 0.1635], ["Si", 0.5, 0.8333, 0.1635], ["Si", 0.5, 0.3333, 0.1635], ["Si", 0.6667, 0.6667, 0.1635], ["Si", 0.8333, 0.0, 0.1635], ["Si", 0.6667, 0.1667, 0.1635], ["Si", 0.8333, 0.5, 0.1635], ["Si", 0.0, 0.8333, 0.1635], ["Si", 0.0, 0.3333, 0.1635], ["C", 1.0, 0.5, 0.177], ["C", 0.1667, 0.8333, 0.177], ["C", 0.0, 0.0, 0.177], ["C", 0.1667, 0.3333, 0.177], ["C", 0.3333, 0.6667, 0.177], ["C", 0.3333, 0.1667, 0.177], ["C", 0.5, 0.5, 0.177], ["C", 0.6667, 0.8333, 0.177], ["C", 0.5, 1.0, 0.177], ["C", 0.6667, 0.3333, 0.177], ["C", 0.8333, 0.6667, 0.177], ["C", 0.8333, 0.1667, 0.177], ["Si", 1.0, 0.5, 0.218], ["Si", 0.1667, 0.8333, 0.218], ["Si", 0.0, 0.0, 0.218], ["Si", 0.1667, 0.3333, 0.218], ["Si", 0.3333, 0.6667, 0.218], ["Si", 0.3333, 0.1667, 0.218], ["Si", 0.5, 0.5, 0.218], ["Si", 0.6667, 0.8333, 0.218], ["Si", 0.5, 1.0, 0.218], ["Si", 0.6667, 0.3333, 0.218], ["Si", 0.8333, 0.6667, 0.218], ["Si", 0.8333, 0.1667, 0.218], ["C", 0.1667, 0.6667, 0.2317], ["C", 0.3333, 0.0, 0.2317], ["C", 0.1667, 0.1667, 0.2317], ["C", 0.3333, 0.5, 0.2317], ["C", 0.5, 0.8333, 0.2317], ["C", 0.5, 0.3333, 0.2317], ["C", 0.6667, 0.6667, 0.2317], ["C", 0.8333, 0.0, 0.2317], ["C", 0.6667, 0.1667, 0.2317], ["C", 0.8333, 0.5, 0.2317], ["C", 0.0, 0.8333, 0.2317], ["C", 0.0, 0.3333, 0.2317], ["H", 0.1667, 0.6667, 0.2548], ["H", 0.3333, 0.0, 0.2548], ["H", 0.1667, 0.1667, 0.2548], ["H", 0.3333, 0.5, 0.2548], ["H", 0.5, 0.8333, 0.2548], ["H", 0.5, 0.3333, 0.2548], ["H", 0.6667, 0.6667, 0.2548], ["H", 0.8333, 0.0, 0.2548], ["H", 0.6667, 0.1667, 0.2548], ["H", 0.8333, 0.5, 0.2548], ["H", 0.0, 0.8333, 0.2548], ["H", 0.0, 0.3333, 0.2548], ["O", 0.2815, 0.9793, 0.9086], ["O", 0.177, 0.4859, 0.8107], ["Nb", 0.6649, 0.7149, 0.6672], ["O", 0.8179, 0.008, 0.9208], ["Nb", 0.6865, 0.8778, 0.7395], ["O", 0.0077, 0.3455, 0.916], ["O", 0.5145, 0.991, 0.9628], ["O", 0.042, 0.6958, 0.6831], ["O", 0.1543, 0.4999, 0.6844], ["O", 0.8466, 0.3919, 0.6831], ["O", 0.6952, 0.6885, 0.9059], ["Nb", 0.2968, 0.6041, 0.7786], ["O", 0.0315, 0.239, 0.7784], ["O", 0.5682, 0.9949, 0.8245], ["Nb", 0.5234, 0.686, 0.8815], ["O", 0.3715, 0.7603, 0.8037], ["O", 0.8657, 0.6945, 0.6291], ["O", 0.7634, 0.7734, 0.754], ["O", 0.484, 0.4873, 0.6285], ["Nb", 0.3589, 0.9313, 0.8146], ["O", 0.0001, 0.014, 0.9642], ["O", 0.7438, 0.2852, 0.7666], ["Ga", 0.7876, 0.4683, 0.7585], ["O", 0.9094, 0.5607, 0.7932], ["O", 0.3834, 0.9032, 0.6875], ["O", 0.1658, 0.3228, 0.628], ["Nb", 0.8682, 0.2117, 0.7573], ["O", 0.6517, 0.836, 0.8589], ["O", 0.5046, 0.7403, 0.7571], ["Nb", 0.0797, 0.2444, 0.8194], ["O", 0.9408, 0.6097, 0.7371], ["Ga", 0.1795, 0.5237, 0.8519], ["Nb", 0.7088, 0.94, 0.8192], ["Ga", 0.0672, 0.7002, 0.7685], ["O", 0.4312, 0.1357, 0.8064], ["O", 0.0003, 0.5138, 0.9646], ["Nb", 0.0061, 0.5162, 0.7033], ["O", 0.469, 0.5011, 0.8668], ["Nb", 0.6173, 0.9964, 0.928], ["O", 0.1788, 0.0064, 0.6715], ["Nb", 0.5804, 0.6011, 0.775], ["O", 0.6843, 0.1869, 0.9197], ["Nb", 0.2908, 0.4956, 0.6582], ["O", 0.2522, 0.2485, 0.8134], ["O", 0.3623, 0.2254, 0.8621], ["Ga", 0.1857, 0.1652, 0.6481], ["O", 0.5006, 0.9477, 0.8959], ["O", 0.3427, 0.1754, 0.6268], ["O", 0.1414, 0.3147, 0.9653], ["O", 0.6645, 0.3467, 0.6286], ["Nb", 0.0054, 0.5209, 0.9241], ["Ga", 0.306, 0.8365, 0.887], ["O", 0.3097, 0.3285, 0.671], ["O", 0.4933, 0.2019, 0.6749], ["Nb", 0.999, 0.1899, 0.9375], ["O", 0.6547, 0.7577, 0.8053], ["O", 0.7377, 0.0129, 0.7783], ["O", 0.9176, 0.0551, 0.8275], ["O", 0.3106, 0.6538, 0.9657], ["O", 0.6817, 0.8431, 0.9647], ["O", 0.8251, 0.1829, 0.6299], ["Nb", 0.0174, 0.8189, 0.6583], ["O", 0.6332, 0.4887, 0.7536], ["O", 0.1604, 0.8509, 0.9644], ["O", 0.1855, 0.6334, 0.7524], ["O", 0.3117, 0.6299, 0.6281], ["O", 0.6544, 0.819, 0.7015], ["Nb", 0.4544, 0.2971, 0.8267], ["O", 0.8266, 0.6899, 0.9641], ["O", 0.8289, 0.4909, 0.913], ["O", 0.1768, 0.848, 0.6289], ["O", 0.6668, 0.359, 0.8383], ["Ga", 0.5133, 0.3623, 0.6554], ["O", 0.2769, 0.8902, 0.8499], ["O", 0.0047, 0.5271, 0.8549], ["O", 0.3737, 0.4843, 0.7689], ["Ga", 0.6547, 0.3396, 0.9271], ["O", 0.6635, 0.8074, 0.6311], ["Ga", 0.4129, 0.5962, 0.9442], ["O", 0.4883, 0.0015, 0.6289], ["O", 0.0234, 0.0091, 0.6293], ["O", 0.8855, 0.2813, 0.8199], ["O", 0.3113, 0.1458, 0.9641], ["O", 0.4891, 0.3332, 0.9144], ["Nb", 0.8591, 0.4309, 0.8273], ["O", 0.1915, 0.8573, 0.789], ["O", 0.6471, 0.5376, 0.6741], ["O", 0.4544, 0.6262, 0.6759], ["Nb", 0.3418, 0.3302, 0.8948], ["O", 0.5143, 0.757, 0.9204], ["O", 0.9772, 0.3766, 0.7327], ["Nb", 0.376, 0.0136, 0.6612], ["O", 0.142, 0.3365, 0.8575], ["O", 0.4957, 0.5124, 0.9648], ["Ga", 0.8259, 0.3425, 0.6446], ["O", 0.5435, 0.4798, 0.8084], ["O", 0.6653, 0.3456, 0.9654], ["Nb", 0.1781, 0.9956, 0.937], ["O", 0.8514, 0.1708, 0.9653], ["O", 0.8702, 0.8311, 0.6773], ["O", 0.3383, 0.6789, 0.868], ["O", 0.1544, 0.6816, 0.9076], ["O", 0.9898, 0.8703, 0.9189], ["O", 0.3257, 0.4823, 0.9122], ["Nb", 0.8067, 0.8082, 0.9346], ["O", 0.8115, 0.0805, 0.7267], ["O", 0.9894, 0.4944, 0.6285], ["O", 0.1611, 0.1749, 0.9161]]}, "structure_after_r2scan": {"lattice_angstrom": [[9.228, 5.328, 0.0], [-9.228, 5.328, 0.0], [0.0, 0.0, 46.197]], "sites_fractional": [["Si", 0.9991, 0.4991, 0.5935], ["Si", 0.1693, 0.8348, 0.5929], ["Si", 0.0027, 0.0004, 0.5935], ["Si", 0.165, 0.3311, 0.5919], ["Si", 0.3301, 0.6607, 0.5928], ["Si", 0.3351, 0.1666, 0.5913], ["Si", 0.4979, 0.4977, 0.5929], ["Si", 0.6658, 0.8282, 0.5952], ["Si", 0.499, 0.9992, 0.5936], ["Si", 0.6648, 0.3346, 0.5923], ["Si", 0.8379, 0.6696, 0.5935], ["Si", 0.8317, 0.1671, 0.5946], ["C", 0.1662, 0.6663, 0.5801], ["C", 0.3341, 0.9995, 0.579], ["C", 0.1668, 0.1657, 0.579], ["C", 0.3326, 0.4975, 0.5788], ["C", 0.4999, 0.8309, 0.5811], ["C", 0.5001, 0.3337, 0.5789], ["C", 0.6675, 0.6647, 0.5804], ["C", 0.8325, 0.9986, 0.5818], ["C", 0.6657, 0.1666, 0.5799], ["C", 0.8334, 0.501, 0.5797], ["C", 0.0023, 0.8346, 0.5795], ["C", 0.9991, 0.3322, 0.5796], ["Si", 0.1663, 0.6664, 0.5389], ["Si", 0.3334, 0.9997, 0.5385], ["Si", 0.1663, 0.1662, 0.5384], ["Si", 0.3332, 0.4994, 0.5384], ["Si", 0.5002, 0.8328, 0.5394], ["Si", 0.5003, 0.3336, 0.5383], ["Si", 0.6669, 0.6663, 0.5391], ["Si", 0.8329, 0.9996, 0.5397], ["Si", 0.6665, 0.1666, 0.539], ["Si", 0.8333, 0.5003, 0.5389], ["Si", 0.0004, 0.8336, 0.5387], ["Si", 0.9996, 0.333, 0.5389], ["C", 0.1667, 0.5, 0.5252], ["C", 0.3333, 0.8333, 0.5252], ["C", 0.1667, 1.0, 0.5252], ["C", 0.3333, 0.3333, 0.5252], ["C", 0.5, 0.6667, 0.5252], ["C", 0.5, 0.1667, 0.5252], ["C", 0.6667, 0.5, 0.5252], ["C", 0.8333, 0.8333, 0.5252], ["C", 0.6667, 1.0, 0.5252], ["C", 0.8333, 0.3333, 0.5252], ["C", 0.0, 0.6667, 0.5252], ["C", 0.0, 0.1667, 0.5252], ["Si", 0.1667, 0.5, 0.4842], ["Si", 0.3333, 0.8333, 0.4842], ["Si", 0.1667, 1.0, 0.4842], ["Si", 0.3333, 0.3333, 0.4842], ["Si", 0.5, 0.6667, 0.4842], ["Si", 0.5, 0.1667, 0.4842], ["Si", 0.6667, 0.5, 0.4842], ["Si", 0.8333, 0.8333, 0.4842], ["Si", 0.6667, 1.0, 0.4842], ["Si", 0.8333, 0.3333, 0.4842], ["Si", 0.0, 0.6667, 0.4842], ["Si", 0.0, 0.1667, 0.4842], ["C", 0.1667, 0.6667, 0.4705], ["C", 0.3333, 0.0, 0.4705], ["C", 0.1667, 0.1667, 0.4705], ["C", 0.3333, 0.5, 0.4705], ["C", 0.5, 0.8333, 0.4705], ["C", 0.5, 0.3333, 0.4705], ["C", 0.6667, 0.6667, 0.4705], ["C", 0.8333, 0.0, 0.4705], ["C", 0.6667, 0.1667, 0.4705], ["C", 0.8333, 0.5, 0.4705], ["C", 0.0, 0.8333, 0.4705], ["C", 0.0, 0.3333, 0.4705], ["Si", 0.1667, 0.6667, 0.4297], ["Si", 0.3333, 0.0, 0.4297], ["Si", 0.1667, 0.1667, 0.4297], ["Si", 0.3333, 0.5, 0.4297], ["Si", 0.5, 0.8333, 0.4297], ["Si", 0.5, 0.3333, 0.4297], ["Si", 0.6667, 0.6667, 0.4297], ["Si", 0.8333, 0.0, 0.4297], ["Si", 0.6667, 0.1667, 0.4297], ["Si", 0.8333, 0.5, 0.4297], ["Si", 0.0, 0.8333, 0.4297], ["Si", 0.0, 0.3333, 0.4297], ["C", 1.0, 0.5, 0.4162], ["C", 0.1667, 0.8333, 0.4162], ["C", 0.0, 0.0, 0.4162], ["C", 0.1667, 0.3333, 0.4162], ["C", 0.3333, 0.6667, 0.4162], ["C", 0.3333, 0.1667, 0.4162], ["C", 0.5, 0.5, 0.4162], ["C", 0.6667, 0.8333, 0.4162], ["C", 0.5, 1.0, 0.4162], ["C", 0.6667, 0.3333, 0.4162], ["C", 0.8333, 0.6667, 0.4162], ["C", 0.8333, 0.1667, 0.4162], ["Si", 1.0, 0.5, 0.3752], ["Si", 0.1667, 0.8333, 0.3752], ["Si", 0.0, 0.0, 0.3752], ["Si", 0.1667, 0.3333, 0.3752], ["Si", 0.3333, 0.6667, 0.3752], ["Si", 0.3333, 0.1667, 0.3752], ["Si", 0.5, 0.5, 0.3752], ["Si", 0.6667, 0.8333, 0.3752], ["Si", 0.5, 1.0, 0.3752], ["Si", 0.6667, 0.3333, 0.3752], ["Si", 0.8333, 0.6667, 0.3752], ["Si", 0.8333, 0.1667, 0.3752], ["C", 0.1667, 0.6667, 0.3615], ["C", 0.3333, 0.0, 0.3615], ["C", 0.1667, 0.1667, 0.3615], ["C", 0.3333, 0.5, 0.3615], ["C", 0.5, 0.8333, 0.3615], ["C", 0.5, 0.3333, 0.3615], ["C", 0.6667, 0.6667, 0.3615], ["C", 0.8333, 0.0, 0.3615], ["C", 0.6667, 0.1667, 0.3615], ["C", 0.8333, 0.5, 0.3615], ["C", 0.0, 0.8333, 0.3615], ["C", 0.0, 0.3333, 0.3615], ["H", 0.1667, 0.6667, 0.3384], ["H", 0.3333, 0.0, 0.3384], ["H", 0.1667, 0.1667, 0.3384], ["H", 0.3333, 0.5, 0.3384], ["H", 0.5, 0.8333, 0.3384], ["H", 0.5, 0.3333, 0.3384], ["H", 0.6667, 0.6667, 0.3384], ["H", 0.8333, 0.0, 0.3384], ["H", 0.6667, 0.1667, 0.3384], ["H", 0.8333, 0.5, 0.3384], ["H", 0.0, 0.8333, 0.3384], ["H", 0.0, 0.3333, 0.3384], ["Si", 0.999, 0.5017, 0.0002], ["Si", 0.1653, 0.8339, 0.0002], ["Si", 0.0008, 0.0031, 0.0009], ["Si", 0.165, 0.3319, 0.001], ["Si", 0.3312, 0.6653, 0.9997], ["Si", 0.3313, 0.1636, 0.9992], ["Si", 0.4992, 0.4999, 1.0], ["Si", 0.669, 0.8353, 0.0006], ["Si", 0.5026, 0.9983, 0.9997], ["Si", 0.6654, 0.3341, 0.9994], ["Si", 0.8302, 0.6695, 0.9995], ["Si", 0.8349, 0.1675, 0.0009], ["C", 0.1658, 0.6677, 0.0131], ["C", 0.335, 0.999, 0.0129], ["C", 0.1677, 0.1671, 0.014], ["C", 0.3316, 0.499, 0.0135], ["C", 0.4997, 0.8318, 0.0134], ["C", 0.4978, 0.3317, 0.0128], ["C", 0.6655, 0.6671, 0.0139], ["C", 0.8345, 0.0015, 0.0143], ["C", 0.6674, 0.1674, 0.013], ["C", 0.8326, 0.5027, 0.0127], ["C", 0.9988, 0.8344, 0.0133], ["C", 0.9997, 0.3356, 0.0138], ["Si", 0.1666, 0.6669, 0.0543], ["Si", 0.3339, 0.9998, 0.0541], ["Si", 0.1672, 0.1668, 0.0547], ["Si", 0.333, 0.4996, 0.0544], ["Si", 0.4998, 0.8328, 0.0543], ["Si", 0.4991, 0.3327, 0.054], ["Si", 0.6665, 0.6667, 0.0545], ["Si", 0.8335, 0.0001, 0.0548], ["Si", 0.6666, 0.1666, 0.0542], ["Si", 0.8331, 0.5008, 0.0541], ["Si", 0.9994, 0.8333, 0.0544], ["Si", 0.9998, 0.3338, 0.0547], ["C", 0.1667, 0.5, 0.068], ["C", 0.3333, 0.8333, 0.068], ["C", 0.1667, 1.0, 0.068], ["C", 0.3333, 0.3333, 0.068], ["C", 0.5, 0.6667, 0.068], ["C", 0.5, 0.1667, 0.068], ["C", 0.6667, 0.5, 0.068], ["C", 0.8333, 0.8333, 0.068], ["C", 0.6667, 1.0, 0.068], ["C", 0.8333, 0.3333, 0.068], ["C", 0.0, 0.6667, 0.068], ["C", 0.0, 0.1667, 0.068], ["Si", 0.1667, 0.5, 0.109], ["Si", 0.3333, 0.8333, 0.109], ["Si", 0.1667, 1.0, 0.109], ["Si", 0.3333, 0.3333, 0.109], ["Si", 0.5, 0.6667, 0.109], ["Si", 0.5, 0.1667, 0.109], ["Si", 0.6667, 0.5, 0.109], ["Si", 0.8333, 0.8333, 0.109], ["Si", 0.6667, 1.0, 0.109], ["Si", 0.8333, 0.3333, 0.109], ["Si", 0.0, 0.6667, 0.109], ["Si", 0.0, 0.1667, 0.109], ["C", 0.1667, 0.6667, 0.1227], ["C", 0.3333, 0.0, 0.1227], ["C", 0.1667, 0.1667, 0.1227], ["C", 0.3333, 0.5, 0.1227], ["C", 0.5, 0.8333, 0.1227], ["C", 0.5, 0.3333, 0.1227], ["C", 0.6667, 0.6667, 0.1227], ["C", 0.8333, 0.0, 0.1227], ["C", 0.6667, 0.1667, 0.1227], ["C", 0.8333, 0.5, 0.1227], ["C", 0.0, 0.8333, 0.1227], ["C", 0.0, 0.3333, 0.1227], ["Si", 0.1667, 0.6667, 0.1635], ["Si", 0.3333, 0.0, 0.1635], ["Si", 0.1667, 0.1667, 0.1635], ["Si", 0.3333, 0.5, 0.1635], ["Si", 0.5, 0.8333, 0.1635], ["Si", 0.5, 0.3333, 0.1635], ["Si", 0.6667, 0.6667, 0.1635], ["Si", 0.8333, 0.0, 0.1635], ["Si", 0.6667, 0.1667, 0.1635], ["Si", 0.8333, 0.5, 0.1635], ["Si", 0.0, 0.8333, 0.1635], ["Si", 0.0, 0.3333, 0.1635], ["C", 1.0, 0.5, 0.177], ["C", 0.1667, 0.8333, 0.177], ["C", 0.0, 0.0, 0.177], ["C", 0.1667, 0.3333, 0.177], ["C", 0.3333, 0.6667, 0.177], ["C", 0.3333, 0.1667, 0.177], ["C", 0.5, 0.5, 0.177], ["C", 0.6667, 0.8333, 0.177], ["C", 0.5, 1.0, 0.177], ["C", 0.6667, 0.3333, 0.177], ["C", 0.8333, 0.6667, 0.177], ["C", 0.8333, 0.1667, 0.177], ["Si", 1.0, 0.5, 0.218], ["Si", 0.1667, 0.8333, 0.218], ["Si", 0.0, 0.0, 0.218], ["Si", 0.1667, 0.3333, 0.218], ["Si", 0.3333, 0.6667, 0.218], ["Si", 0.3333, 0.1667, 0.218], ["Si", 0.5, 0.5, 0.218], ["Si", 0.6667, 0.8333, 0.218], ["Si", 0.5, 1.0, 0.218], ["Si", 0.6667, 0.3333, 0.218], ["Si", 0.8333, 0.6667, 0.218], ["Si", 0.8333, 0.1667, 0.218], ["C", 0.1667, 0.6667, 0.2317], ["C", 0.3333, 0.0, 0.2317], ["C", 0.1667, 0.1667, 0.2317], ["C", 0.3333, 0.5, 0.2317], ["C", 0.5, 0.8333, 0.2317], ["C", 0.5, 0.3333, 0.2317], ["C", 0.6667, 0.6667, 0.2317], ["C", 0.8333, 0.0, 0.2317], ["C", 0.6667, 0.1667, 0.2317], ["C", 0.8333, 0.5, 0.2317], ["C", 0.0, 0.8333, 0.2317], ["C", 0.0, 0.3333, 0.2317], ["H", 0.1667, 0.6667, 0.2548], ["H", 0.3333, 0.0, 0.2548], ["H", 0.1667, 0.1667, 0.2548], ["H", 0.3333, 0.5, 0.2548], ["H", 0.5, 0.8333, 0.2548], ["H", 0.5, 0.3333, 0.2548], ["H", 0.6667, 0.6667, 0.2548], ["H", 0.8333, 0.0, 0.2548], ["H", 0.6667, 0.1667, 0.2548], ["H", 0.8333, 0.5, 0.2548], ["H", 0.0, 0.8333, 0.2548], ["H", 0.0, 0.3333, 0.2548], ["O", 0.2722, 0.9607, 0.9085], ["O", 0.2024, 0.466, 0.8157], ["Nb", 0.668, 0.7048, 0.6651], ["O", 0.8252, 0.9989, 0.9212], ["Nb", 0.7094, 0.8557, 0.7394], ["O", 0.0139, 0.3326, 0.9155], ["O", 0.5169, 0.9908, 0.9641], ["O", 0.0338, 0.6835, 0.6827], ["O", 0.1585, 0.4977, 0.683], ["O", 0.8474, 0.3798, 0.6832], ["O", 0.7135, 0.6613, 0.9023], ["Nb", 0.3253, 0.5804, 0.7831], ["O", 0.0569, 0.2356, 0.7805], ["O", 0.5987, 0.9826, 0.8243], ["Nb", 0.5457, 0.6634, 0.881], ["O", 0.4075, 0.7409, 0.8069], ["O", 0.8594, 0.6922, 0.6293], ["O", 0.7883, 0.7503, 0.7519], ["O", 0.4871, 0.4887, 0.6287], ["Nb", 0.3903, 0.9148, 0.8163], ["O", 0.0069, 0.0158, 0.9648], ["O", 0.7694, 0.2586, 0.7674], ["Ga", 0.8126, 0.4426, 0.761], ["O", 0.9325, 0.5339, 0.7957], ["O", 0.3697, 0.8903, 0.6861], ["O", 0.1688, 0.3222, 0.6279], ["Nb", 0.9028, 0.2008, 0.7552], ["O", 0.6627, 0.8116, 0.8571], ["O", 0.5313, 0.7149, 0.7593], ["Nb", 0.1055, 0.2302, 0.8211], ["O", 0.967, 0.5896, 0.7397], ["Ga", 0.2023, 0.503, 0.8567], ["Nb", 0.7373, 0.9223, 0.8181], ["Ga", 0.0935, 0.6725, 0.7715], ["O", 0.4548, 0.1202, 0.8093], ["O", 0.0002, 0.5036, 0.9642], ["Nb", 0.0102, 0.5096, 0.7016], ["O", 0.4795, 0.4804, 0.8648], ["Nb", 0.6275, 0.9871, 0.9318], ["O", 0.176, 0.002, 0.6712], ["Nb", 0.6122, 0.584, 0.7759], ["O", 0.6907, 0.173, 0.9197], ["Nb", 0.2979, 0.4951, 0.657], ["O", 0.2725, 0.2302, 0.8154], ["O", 0.3782, 0.2065, 0.8636], ["Ga", 0.1843, 0.1622, 0.648], ["O", 0.4954, 0.9216, 0.9025], ["O", 0.3425, 0.1738, 0.627], ["O", 0.1442, 0.313, 0.9653], ["O", 0.6637, 0.343, 0.6286], ["Nb", 0.0049, 0.5035, 0.9239], ["Ga", 0.31, 0.8197, 0.8895], ["O", 0.3134, 0.3265, 0.6704], ["O", 0.4916, 0.1938, 0.675], ["Nb", 0.002, 0.178, 0.9388], ["O", 0.7006, 0.74, 0.8051], ["O", 0.7623, 0.9905, 0.7784], ["O", 0.941, 0.0376, 0.8275], ["O", 0.3233, 0.6565, 0.9644], ["O", 0.682, 0.8471, 0.9651], ["O", 0.8262, 0.179, 0.6297], ["Nb", 0.0166, 0.8153, 0.6579], ["O", 0.6618, 0.4679, 0.7547], ["O", 0.1572, 0.8407, 0.9645], ["O", 0.2076, 0.5997, 0.7572], ["O", 0.312, 0.6277, 0.6277], ["O", 0.6595, 0.8002, 0.7021], ["Nb", 0.4842, 0.2821, 0.8298], ["O", 0.8199, 0.6846, 0.9638], ["O", 0.8291, 0.4717, 0.9119], ["O", 0.1744, 0.844, 0.6287], ["O", 0.6888, 0.3387, 0.8425], ["Ga", 0.5127, 0.354, 0.655], ["O", 0.3042, 0.8733, 0.851], ["O", 0.0285, 0.509, 0.859], ["O", 0.4018, 0.463, 0.7725], ["Ga", 0.655, 0.3222, 0.9269], ["O", 0.6641, 0.8075, 0.6307], ["Ga", 0.4232, 0.5927, 0.944], ["O", 0.4874, 0.9975, 0.6286], ["O", 0.024, 0.0059, 0.6292], ["O", 0.9108, 0.2665, 0.8252], ["O", 0.3104, 0.1369, 0.964], ["O", 0.4871, 0.3128, 0.9143], ["Nb", 0.8828, 0.4137, 0.8316], ["O", 0.2237, 0.8325, 0.7908], ["O", 0.6494, 0.5285, 0.6736], ["O", 0.4616, 0.627, 0.6747], ["Nb", 0.3394, 0.3106, 0.8945], ["O", 0.5601, 0.7458, 0.9209], ["O", 0.9926, 0.3582, 0.7304], ["Nb", 0.373, 0.0077, 0.6603], ["O", 0.1701, 0.3154, 0.8614], ["O", 0.4994, 0.5055, 0.965], ["Ga", 0.8249, 0.3368, 0.6441], ["O", 0.5741, 0.4577, 0.8093], ["O", 0.667, 0.3384, 0.965], ["Nb", 0.1752, 0.9843, 0.9376], ["O", 0.8501, 0.1633, 0.9652], ["O", 0.8711, 0.8295, 0.6767], ["O", 0.3575, 0.6638, 0.8715], ["O", 0.1572, 0.6657, 0.9087], ["O", 0.9824, 0.8642, 0.9201], ["O", 0.3487, 0.4771, 0.9114], ["Nb", 0.7923, 0.7895, 0.933], ["O", 0.8474, 0.0567, 0.7272], ["O", 0.9866, 0.4918, 0.6286], ["O", 0.163, 0.1647, 0.9165]]}, "definitions": "The barrier for holes is the channel's valence edge less the insulator's, and that for electrons is the insulator's conduction edge less the channel's. By our own rule, the glass's valence edge passes over one filled level for every 20 anions, which in oxides usually puts it 0.2 to 0.7 eV under the highest, and with nitrogen can put it further. Its conduction edge passes over up to as many empty levels that are spread over fewer than ten atoms.", "run_times": ["r²SCAN and HSE06 on the channel's crystal (8 atoms): 8 s on 16 vCPUs (Intel Xeon).", "melt, quench and vibrations of the glass with PET-MAD, 6 runs (96 atoms): 2,056 to 3,158 s each on 4 vCPUs (AMD EPYC).", "r²SCAN relaxation of the glass in the DFT code, 6 runs (96 atoms): 209 to 588 s each on 16 vCPUs (AMD EPYC, Intel Xeon).", "levels of the glass in the DFT code, once with HSE06 and twice with dielectric-dependent PBE0, 6 runs (96 atoms): 271 to 577 s each on 16 vCPUs (AMD EPYC, Intel Xeon).", "melt and quench of the insulator on the channel with PET-MAD, 10 runs (276 atoms): 643 to 1,804 s each on 16 vCPUs (AMD EPYC, Intel Xeon).", "r²SCAN relaxation of the stack in the DFT code, 10 runs (372 atoms): 258 to 443 s each on 16 vCPUs (AMD EPYC, Intel Xeon)."]}